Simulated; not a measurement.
{"material": "amorphous SiO₂/largely crystalline HfO₂ with an oxide layer of 75% La and 25% Tl", "family": "dipole layers between amorphous silica and largely crystalline hafnia", "design": {"dopant": "Tl", "codopant": "La", "share": 75}, "added_cations_1e14_per_cm2": {"La": 5.44, "Tl": 1.81}, "method": "Learned potentials made this structure. NEP89 quenched the two films, and PET-MAD relaxed them, and then, with every mass set to 25 u, melted the middle of the stack at 5000 K, held it at 3200 K for 4.5 ps, cooled it to 1400 K in 9 ps and then to 100 K, and relaxed it. r²SCAN at 500 eV (PAW, Γ point, dipole correction) then relaxed it for up to 12 steps, towards 0.12 eV/Å. Atoms tagged 0 stayed where the potentials put them, and those tagged 2 moved as one body. The undoped stacks' and crystalline oxides' values were calculated beforehand in the DFT code, with the same PAW files. A threshold shift is the vacuum step of a blank, which is the same stack with a layer of HfO₂, less this stack's.", "check_against_measurements": "This method missed its check: for six elements, differences between mean shifts were 0.32 V off, where 0.25 was allowed and predicting no change gives 0.44. That supports a large change's direction, and not its size. The other quantities are unchecked. No measured shift was compared for Tl.", "limits": "There is no silicon channel, gate metal or fixed charge, and the layer was put at the interface by hand. The potentials have no explicit long-range electrostatics. PET-MAD's energies favour large dipoles more than r²SCAN's do, so it probably exaggerates differences between layers. The slab's free faces can set its gap. The melt's height is fixed by an assumed volume for each oxide, which the added thickness mostly repeats.", "note": "This is one small glass. Its step scatters from glass to glass by 0.6 to 1.2 V, depending on the layer, so only the mean of many is a prediction. A state's shares are as the DFT code divides it among the atoms, and another division would give other shares.", "zero_of_the_shifts": "The blank only adds HfO₂ to HfO₂, which should shift nothing, yet its vacuum step lies 0.26 ± 0.05 V from that of the stack with no layer, for an unknown cause. So the zero of these shifts is unsure by about that much, and those from the blank were mostly more negative than the measured ones.", "threshold_shift_of_all_cells_V": {"mean": -0.825, "standard_error": 0.069, "cells": 127, "mean_from_the_stack_with_no_layer": -0.556}, "r2SCAN": {"vacuum_step_hafnia_less_silica_eV": -0.148, "slab_gap_eV": 4.335, "highest_filled_state_shares": {"O": 0.9, "Si": 0.0, "Hf": 0.04, "La": 0.02, "Tl": 0.04}, "lowest_empty_state_shares": {"O": 0.39, "Si": 0.06, "Hf": 0.01, "La": 0.37, "Tl": 0.16}, "threshold_shift_V": -1.681, "largest_force_left_eV_per_angstrom": 0.08, "dopants": {"La": {"effective_coordination_number": 5.1, "oxygen_bond_angstrom": 2.412, "share_of_its_oxygens_on_Si": 0.52, "share_of_its_oxygens_on_Hf": 0.67}, "Tl": {"effective_coordination_number": 4.55, "oxygen_bond_angstrom": 2.817, "share_of_its_oxygens_on_Si": 0.77, "share_of_its_oxygens_on_Hf": 0.23}}, "Si_O_Si_bridges": 40, "oxygens_on_one_Si": 16, "O_O_bonds": 0}, "structure_from_the_learned_potentials": {"cell_angstrom": [10.5, 10.5, 29.0], "elements": "O O Si O O Si O O O O Si Si O Si O O Si Si Si O Si O O O Si Si O O O O Si Si O O O O Si O O O O O Si O Si Si O Si O O O O Si O O O O O O O O Si O Si Si Si O O Si O O O O O Hf O O O O O O Hf Hf Hf Hf O Hf Hf O O O O O O O Hf O Hf O O O O O O Hf O Hf Hf O O Hf O Hf O O O O O Hf Hf Hf O O Hf O O O Hf O O O Hf Hf O O Hf O O O O Hf Hf O O La Tl O La O La O O La O O O Tl La O La O O", "tags": "100111001101111001110010100101000110100000010100001100010110011111110101211221212111122111112222212112211222112221221111111122221112212212112222111111111111111111", "positions_angstrom": [[0.05, 3.595, 11.162], [4.109, 6.675, 7.219], [1.584, 4.051, 7.742], [2.836, 9.066, 13.738], [6.784, 5.356, 11.237], [1.62, 3.915, 10.999], [2.352, 7.379, 5.466], [8.678, 5.124, 7.359], [5.509, 8.457, 13.689], [8.682, 3.484, 9.439], [1.629, 8.667, 6.186], [10.156, 0.491, 15.208], [1.86, 5.458, 11.549], [1.953, 8.458, 9.428], [8.225, 9.702, 12.3], [1.655, 8.47, 7.812], [7.398, 9.168, 8.275], [3.205, 6.244, 11.068], [8.008, 0.157, 11.034], [9.054, 6.197, 12.237], [3.836, 0.393, 6.044], [2.869, 3.189, 7.274], [7.43, 4.956, 14.044], [0.127, 3.354, 7.578], [7.884, 5.099, 12.489], [7.943, 5.652, 5.995], [7.91, 9.407, 5.175], [0.705, 8.524, 10.439], [6.96, 10.434, 7.355], [2.854, 7.144, 9.765], [5.672, 6.67, 7.638], [6.789, 10.482, 5.734], [5.194, 10.15, 5.494], [2.957, 9.731, 9.69], [4.166, 10.025, 16.617], [5.534, 3.272, 6.4], [3.997, 7.893, 13.681], [0.074, 8.82, 5.698], [6.182, 8.06, 8.334], [6.534, 6.389, 6.307], [7.602, 4.289, 5.123], [2.514, 9.981, 5.792], [3.943, 3.288, 6.044], [3.96, 1.469, 10.426], [9.007, 8.393, 5.901], [3.995, 1.155, 16.411], [3.984, 0.674, 7.649], [2.973, 6.073, 6.213], [8.116, 2.613, 7.026], [3.692, 1.853, 5.29], [10.474, 1.973, 15.77], [1.812, 4.108, 9.365], [9.042, 3.619, 7.873], [3.614, 4.779, 5.39], [7.008, 1.477, 5.09], [4.266, 5.108, 10.617], [8.846, 6.849, 5.348], [2.35, 2.86, 11.931], [5.633, 0.256, 9.402], [8.65, 8.45, 7.499], [5.913, 5.393, 8.607], [4.013, 0.313, 9.205], [9.193, 1.284, 10.852], [9.147, 2.913, 10.906], [5.614, 1.626, 10.35], [5.76, 4.776, 10.123], [0.416, 0.031, 13.814], [5.911, 3.154, 9.95], [7.038, 2.917, 5.86], [7.962, 9.672, 9.718], [1.665, 5.462, 6.964], [6.728, 1.131, 11.393], [0.489, 6.033, 23.904], [5.316, 2.173, 16.374], [2.636, 4.312, 19.724], [8.129, 7.774, 21.895], [5.409, 0.778, 22.09], [0.109, 9.821, 16.328], [8.174, 2.522, 23.85], [3.669, 9.594, 20.153], [0.484, 2.533, 23.909], [5.713, 9.194, 17.789], [2.869, 7.734, 19.769], [0.198, 6.073, 18.409], [5.401, 5.9, 18.657], [0.482, 9.535, 23.91], [6.882, 4.273, 23.477], [7.944, 7.608, 19.787], [9.267, 9.443, 20.232], [6.595, 4.286, 18.076], [1.596, 2.628, 19.96], [6.775, 5.921, 20.125], [8.129, 4.271, 21.892], [8.174, 9.519, 23.856], [5.408, 4.278, 22.087], [1.631, 7.784, 23.481], [0.159, 0.781, 22.093], [2.766, 0.977, 19.787], [2.879, 7.79, 21.894], [6.803, 2.542, 19.902], [4.079, 4.367, 18.27], [8.129, 0.77, 21.897], [5.408, 7.782, 22.089], [3.018, 1.468, 15.189], [5.343, 2.656, 18.471], [0.157, 7.783, 22.094], [4.293, 2.529, 22.376], [6.88, 7.774, 23.48], [6.847, 9.111, 16.192], [6.026, 0.666, 18.424], [1.629, 0.783, 23.484], [8.178, 6.018, 23.85], [9.545, 2.528, 22.379], [9.267, 2.582, 20.194], [5.732, 2.527, 23.904], [2.925, 9.535, 23.855], [3.436, 1.615, 17.91], [4.143, 2.552, 20.221], [8.049, 4.229, 19.733], [10.204, 9.555, 18.367], [7.062, 9.601, 14.239], [0.348, 6.574, 16.392], [3.617, 6.981, 14.982], [7.67, 0.672, 19.767], [2.88, 4.281, 21.891], [2.93, 6.033, 23.845], [2.927, 2.536, 23.853], [9.547, 6.027, 22.378], [4.098, 6.071, 20.251], [1.418, 4.462, 18.028], [6.722, 7.256, 17.933], [9.543, 9.53, 22.382], [6.878, 0.773, 23.482], [6.74, 9.236, 19.668], [5.736, 6.027, 23.901], [4.297, 6.03, 22.373], [9.363, 6.025, 20.227], [0.159, 4.278, 22.093], [1.596, 6.076, 19.951], [9.227, 7.712, 18.179], [1.634, 4.281, 23.479], [4.292, 9.531, 22.38], [5.732, 9.526, 23.908], [2.88, 0.787, 21.898], [10.13, 8.347, 12.687], [9.742, 6.436, 9.739], [4.162, 7.647, 18.144], [7.189, 2.452, 14.854], [3.787, 7.108, 12.265], [8.35, 6.793, 16.037], [6.08, 0.845, 14.041], [9.247, 4.606, 18.092], [2.528, 0.888, 13.096], [8.539, 0.525, 14.913], [8.237, 3.474, 12.131], [8.885, 0.613, 18.196], [2.222, 4.541, 15.525], [2.226, 8.36, 16.163], [8.672, 8.177, 14.387], [0.068, 2.487, 18.103], [1.147, 0.288, 18.889], [1.349, 8.134, 18.471]]}, "structure_after_r2SCAN": {"cell_angstrom": [10.5, 10.5, 29.0], "elements": "O O Si O O Si O O O O Si Si O Si O O Si Si Si O Si O O O Si Si O O O O Si Si O O O O Si O O O O O Si O Si Si O Si O O O O Si O O O O O O O O Si O Si Si Si O O Si O O O O O Hf O O O O O O Hf Hf Hf Hf O Hf Hf O O O O O O O Hf O Hf O O O O O O Hf O Hf Hf O O Hf O Hf O O O O O Hf Hf Hf O O Hf O O O Hf O O O Hf Hf O O Hf O O O O Hf Hf O O La Tl O La O La O O La O O O Tl La O La O O", "tags": "100111001101111001110010100101000110100000010100001100010110011111110101211221212111122111112222212112211222112221221111111122221112212212112222111111111111111111", "positions_angstrom": [[0.074, 3.697, 11.174], [4.109, 6.675, 7.219], [1.584, 4.051, 7.742], [2.768, 9.038, 13.432], [6.748, 5.346, 11.189], [1.633, 4.013, 10.966], [2.352, 7.379, 5.466], [8.678, 5.124, 7.359], [5.489, 8.678, 13.441], [8.695, 3.493, 9.434], [1.629, 8.667, 6.186], [10.193, 0.807, 14.796], [1.876, 5.552, 11.51], [1.958, 8.465, 9.423], [8.34, 9.723, 12.156], [1.655, 8.47, 7.812], [7.398, 9.168, 8.275], [3.256, 6.251, 10.998], [8.184, 0.203, 10.921], [9.081, 6.247, 12.092], [3.836, 0.393, 6.044], [2.869, 3.189, 7.274], [7.451, 5.108, 13.924], [0.127, 3.354, 7.578], [7.909, 5.179, 12.374], [7.943, 5.652, 5.995], [7.91, 9.407, 5.175], [0.716, 8.517, 10.427], [6.96, 10.434, 7.355], [2.909, 7.181, 9.718], [5.672, 6.67, 7.638], [6.789, 10.482, 5.734], [5.194, 10.15, 5.494], [2.926, 9.767, 9.695], [4.085, 10.407, 16.291], [5.534, 3.272, 6.4], [4.043, 7.979, 13.494], [0.074, 8.82, 5.698], [6.182, 8.06, 8.334], [6.534, 6.389, 6.307], [7.602, 4.289, 5.123], [2.514, 9.981, 5.792], [3.943, 3.288, 6.044], [4.037, 1.465, 10.399], [9.007, 8.393, 5.901], [3.922, 1.522, 16.048], [3.984, 0.674, 7.649], [2.973, 6.073, 6.213], [8.116, 2.613, 7.026], [3.692, 1.853, 5.29], [10.381, 2.313, 15.35], [1.8, 4.181, 9.339], [9.042, 3.619, 7.873], [3.614, 4.779, 5.39], [7.008, 1.477, 5.09], [4.231, 5.047, 10.536], [8.846, 6.849, 5.348], [2.438, 2.963, 11.81], [5.639, 0.153, 9.404], [8.65, 8.45, 7.499], [5.913, 5.393, 8.607], [4.028, 0.29, 9.201], [9.364, 1.336, 10.789], [9.208, 2.954, 10.894], [5.698, 1.595, 10.262], [5.741, 4.739, 10.084], [0.505, 0.282, 13.459], [5.918, 3.131, 9.847], [7.038, 2.917, 5.86], [8.072, 9.726, 9.626], [1.665, 5.462, 6.964], [6.916, 1.202, 11.206], [0.466, 6.451, 23.472], [5.25, 2.518, 15.986], [2.602, 4.69, 19.316], [8.106, 8.192, 21.464], [5.386, 1.197, 21.659], [0.138, 10.173, 15.933], [8.151, 2.94, 23.418], [3.653, 10.0, 19.714], [0.461, 2.951, 23.478], [5.628, 9.619, 17.469], [2.829, 8.132, 19.382], [0.21, 6.494, 18.028], [5.346, 6.308, 18.242], [0.459, 9.954, 23.479], [6.859, 4.691, 23.045], [7.914, 8.018, 19.361], [9.237, 9.856, 19.801], [6.565, 4.72, 17.614], [1.554, 3.016, 19.566], [6.744, 6.326, 19.7], [8.107, 4.689, 21.46], [8.151, 9.937, 23.424], [5.386, 4.696, 21.655], [1.608, 8.202, 23.05], [0.136, 1.199, 21.662], [2.714, 1.371, 19.367], [2.856, 8.208, 21.463], [6.767, 2.991, 19.465], [4.032, 4.778, 17.846], [8.106, 1.188, 21.466], [5.386, 8.2, 21.657], [2.946, 1.781, 14.82], [5.295, 3.081, 18.051], [0.134, 8.201, 21.663], [4.27, 2.947, 21.944], [6.857, 8.192, 23.048], [6.782, 9.67, 15.934], [5.944, 1.088, 18.089], [1.606, 1.201, 23.053], [8.156, 6.436, 23.418], [9.522, 2.946, 21.947], [9.233, 3.014, 19.741], [5.71, 2.945, 23.472], [2.902, 9.953, 23.423], [3.354, 2.055, 17.507], [4.101, 2.964, 19.794], [8.019, 4.652, 19.293], [10.144, 9.951, 17.934], [7.056, 9.809, 13.988], [0.438, 6.949, 15.997], [3.745, 7.153, 14.856], [7.633, 1.104, 19.348], [2.857, 4.7, 21.459], [2.907, 6.452, 23.414], [2.904, 2.955, 23.421], [9.524, 6.446, 21.946], [4.071, 6.477, 19.838], [1.372, 4.846, 17.653], [6.662, 7.668, 17.527], [9.52, 9.948, 21.95], [6.855, 1.192, 23.05], [6.72, 9.65, 19.288], [5.713, 6.445, 23.469], [4.274, 6.448, 21.941], [9.342, 6.431, 19.797], [0.136, 4.696, 21.661], [1.579, 6.465, 19.57], [9.194, 8.088, 17.75], [1.611, 4.699, 23.048], [4.269, 9.949, 21.948], [5.709, 9.945, 23.476], [2.857, 1.206, 21.466], [10.226, 8.418, 12.758], [9.805, 6.477, 9.704], [4.085, 8.039, 17.754], [7.212, 2.622, 14.573], [3.964, 7.057, 12.156], [8.238, 6.77, 15.813], [6.045, 1.036, 13.699], [9.19, 5.075, 17.609], [2.695, 0.94, 12.79], [8.593, 0.725, 14.457], [8.262, 3.528, 12.091], [8.829, 1.026, 17.765], [2.215, 4.832, 15.113], [2.24, 8.62, 15.878], [8.568, 8.26, 14.246], [0.058, 2.872, 17.682], [1.102, 0.683, 18.457], [1.276, 8.524, 18.137]]}, "run_times": ["melt and quench of 2 cells with the learned potential PET-MAD, 64 runs (162 atoms): 4,202 to 8,250 s each on 4 vCPUs (AMD EPYC).", "r²SCAN relaxation, 127 runs (162 atoms): 141 to 1,299 s each on 16 vCPUs (AMD EPYC, Intel Xeon).", "HSE06 single point, 4 runs (162 atoms): 503 to 770 s each on 16 vCPUs (AMD EPYC, Intel Xeon)."]}